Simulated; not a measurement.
{"formula": "LaNi2ZnAl4", "space_group": "Immm", "property": "electric field gradients and quadrupole couplings", "method": {"name": "r²SCAN", "program": "our DFT code", "known_error": "In our tests on 74 crystals, 83 quadrupole couplings of various elements lay typically 10% from the measured ones, and within 25% four times in five, though small ones can be far off."}, "notes": ["The gradients are for atoms at rest. Vzz is the tensor's principal value of largest size. A coupling is the size of eQVzz/h, for the isotope's tabulated quadrupole moment Q (Stone, IAEA, INDC(NDS)-0833, 2021).", "The gradient at Ni is less sure than the known error says. In our repeats of gradients over 0.3 × 10²¹ V/m² that passed our other checks, our DFT code's and VASP's sizes differed by over a quarter at 17 of 48 sites of Ni and 12 of 44 of Ir, against 4% of all others."], "caution": "Some of these results are doubtful; see the notes after them.", "structure": {"cell": {"a": 3.972, "b": 7.033, "c": 9.654}, "sites": [["La", "2a", 0, 0, 0], ["Ni", "4j", 0.5, 0, 0.2594], ["Zn", "2d", 0.5, 0, 0.5], ["Al", "8l", 0, 0.1875, 0.3395]], "relaxed_in": "r²SCAN", "starting_structure": "a calculated one, made by putting other elements into a structure from the Materials Project or the Crystallography Open Database and relaxing it with the learned potential PET-OMat"}, "values": {"sites": {"La": {"Vzz_1e21_V_per_m2": 14.1, "asymmetry": 0.11, "isotope": "139La", "quadrupole_coupling_size_MHz": 70.4, "highest_NQR_line_MHz": 15.1}, "Ni": {"Vzz_1e21_V_per_m2": 1.91, "asymmetry": 0.34, "isotope": "61Ni", "quadrupole_coupling_size_MHz": 7.49, "highest_NQR_line_MHz": 3.82}, "Zn": {"Vzz_1e21_V_per_m2": -8.87, "asymmetry": 0.1, "isotope": "67Zn", "quadrupole_coupling_size_MHz": 26.2, "highest_NQR_line_MHz": 7.83}, "Al": {"Vzz_1e21_V_per_m2": 1.94, "asymmetry": 0.93, "Vzz_axis": "along c", "isotope": "27Al", "quadrupole_coupling_size_MHz": 6.89, "highest_NQR_line_MHz": 1.84}}}, "ground_state": {"method": "r²SCAN", "program": "our DFT code", "energy_above_hull_meV_per_atom": 34, "magnetic_order": "none"}, "notes_on_the_results": {"notes": ["By Löwdin's projections, Al's p orbital along the axis of Vzz holds 0.77 electrons, and the two across it 0.84 each on average. These counts move charge from anions to cations, so they compare only between sites with like neighbours, and to about 0.03 electron. In our tests an imbalance of under 0.2 electron followed the gradient poorly.", "At La, Ni and Zn, a coarser mesh of k-points may change the gradient by up to a quarter, or by 0.04 × 10²¹ V/m² where it is small.", "Where the asymmetry is near 1, Vzz's sign and axis say little."]}, "run_times": {"this_property": ["Our DFT code, r²SCAN single point with electric field gradients, 2 runs (8 atoms): 15 s (1,536 k-points) and 24 s (3,600 k-points) on 16 vCPUs (AMD EPYC).", "Our DFT code, r²SCAN single point (8 atoms, 675 k-points): 29 s on 4 vCPUs (AMD EPYC).", "Together these used 12 vCPU-minutes."]}}